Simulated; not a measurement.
{"property": "core-level binding energies and their shifts (XPS)", "surface": "bare C54-TiSi₂(001)", "species": "Mo(CO)6 (hexacarbonylmolybdenum), after a reaction on the surface. It is split into C6MoO5 (bonded to the surface's Si and Ti) and O (bonded to the surface's Si and Ti). Within the adsorbate 1 C–O bond opened.", "structure_from": "r²SCAN+rVV10 in our DFT code relaxed it, after a search with a learned potential. That search was for the whole adsorbate and met this product on the way, so other products may lie lower, and the barrier to it wasn't calculated. In that functional it lies at -3.96 eV from the clean slab and the free adsorbate.", "series": ["Core levels of the products of the adsorption of the metal carbonyls on bare C54-TiSi₂(001), changing the metal", "Core levels of the products of the adsorption of compounds of Mo on bare C54-TiSi₂(001), changing the ligands", "Core levels of the products of the adsorption of Mo(CO)6 on bare silicides and aluminides, changing the compound"], "slab": "The slab was cut from the bulk crystal, with 4 atomic layers. The lowest 2 are held at the bulk's places. Here its cell has 32 Ti, 64 Si, Mo, 6 C and 6 O in all, on 1.57 nm², which makes 0.64 of the added species per nm². This four-layer slab takes a slight (2×1) distortion, which is calculated and not a measured one. The clean face is metastable, as a rearranged form of a slab of 96 atoms lies about 1.1 eV lower in r²SCAN+rVV10.", "definition": "A binding energy is the energy that takes one electron out of that atom's core shell, with the other electrons relaxed and the nuclei held, as in the main line of an X-ray photoelectron spectrum (XPS). It counts from the Fermi level. For a shift from a gas, the clean face's work function is added. A shift is this line less the other, so that a positive one is a higher binding energy. Its initial-state part is the change in the depth of the shell's Kohn–Sham level without a hole, and its final-state part is the rest, which is negative where the hole is better screened. Satellites, multiplets and vibrations are left out.", "method": "Plane-wave PAW DFT in VASP 6.6.1, in r²SCAN, RPBE and PBEsol, all on that one structure, with a cutoff of 450 eV, real-space projectors, Gaussian smearing of 0.15 eV, a Γ-centred 3×3 mesh, and the Coulomb kernel cut off across the vacuum. The PAW files are Ti_sv, Si_GW, Mo_sv, C and O. Each energy is the difference of two self-consistent total energies, with and without the hole (ΔSCF). The hole is spherical and has no spin, and the rest of the core is frozen. The runs have no spin. The electron goes to the Fermi level. Our own classical correction, for a charge and its mirror image with the calculated dipole, takes out the repulsion of the hole's periodic images. Charges are Bader's, from critic2, and count the hole's own. They're only a rough guide to a shift, since a hole makes its atom's basin swell, and the border between two atoms of one element moves easily. So a species' gain of Bader electrons overstates what the hole draws from the slab, most of all where its atom is bonded to the surface. A bond here is a distance within about 0.4 Å of the sum of two covalent radii.", "scale": "The calculation gives only differences, so each functional is made to match one measured line of each element, which no shift depends on: Mo 3d5/2 at 227.9 eV from the Fermi level in molybdenum (as given by the X-Ray Data Booklet); O 1s at 539.9 eV in H2O gas (as given by Ozaki et al., 2016); C 1s at 290.84 eV in CH4 gas (as given by Wang and Chong, 2025); Ti 2p3/2 at 453.8 eV from the Fermi level in titanium (as given by the X-Ray Data Booklet); Si 2p3/2 at 107.1 eV in SiH4 gas (our estimate from the 107.3 eV that Ozaki et al., 2016 give for Si 2p, which we take for the doublet's centre).", "known_errors": "Our lab check was on faces of metals, clean and with atoms or small molecules. r²SCAN missed 19 measured shifts of the substrate's own top atoms by 0.07 eV on average, or 20% of their mean size (RPBE by 0.06 eV and PBEsol by 0.06 eV), and by 0.1 at most, and had the right sign in 15 of the 15 of 0.2 eV or more. It missed 34 binding energies by 0.20 eV on average, or 0.05% (RPBE by 0.26 eV and PBEsol by 0.27 eV), and by 0.7 at most. In a change of those from one species or surface to another it missed by 0.29 eV, or 23% of the changes' mean size. That met our own marks. It had no case like this one, with such a species on this sort of substrate, so these values' errors may be larger. A transition metal's own line in a compound is less sure: r²SCAN missed 6 measured shifts of Ti, Cr, Fe and Co between gases by 0.45 eV on average, or 18% (HSE06 by 0.30 eV). The scale of Mo and Ti is set in a metallic crystal, and carries over to other materials less well. On such scales r²SCAN's binding energies of gases were off from measurements by -0.1 to +0.1 eV for Sn, -1.2 to -0.3 eV for Ti, -1.1 to -0.3 eV for Cr, +0.3 to +0.4 eV for Fe and +0.2 to +0.9 eV for Co (at most 0.3%), and no other element was tested. A distance between such a line and another element's has that error too, and shifts between like compounds should be surer. On the molecules by which we chose the PAW files, r²SCAN's shifts differed on average from those of all-electron PySCF, whose whole core relaxes, by 0.17 eV for Mo (3%; 4 molecules; 0.04 eV in the final-state part alone), 0.03 eV for O (2%; 8 molecules; 0.05 eV in the final-state part alone), 0.05 eV for C (1%; 10 molecules; 0.03 eV in the final-state part alone), 0.09 eV for Ti (3%; 3 molecules; 0.10 eV in the final-state part alone) and 0.18 eV for Si (7%; 6 molecules; 0.11 eV in the final-state part alone). In tests on Al, Cu or Ru, a line moved by 0.02 eV on average and 0.07 at most with the holes twice as far apart, at the same coverage (6 holes, in PBEsol); by 0.01 eV on average and 0.02 at most with a finer k-mesh (6 holes, in PBEsol); by 0.04 eV on average and 0.14 at most with a cutoff of 600 eV and exact projectors (6 holes, in r²SCAN). At the top of a tall species the holes' distance moved one by 0.11 eV. No thicker slab of a metal was tested. No shift of a surface species from a free molecule was checked against measurements, and such a one also has the error of the face's vacuum level. The lines are for this coverage, and include the field of the species in the other cells. In three PBEsol tests outside metals, a quarter of the coverage moved a line by 0.14 to 0.37 eV, or 14 to 27% of the species' change to the vacuum level. A line also depends on its structure: bonds 0.02 Å shorter moved one molecule's Hf 4f by 0.22 eV.", "not_calculated": "The lines of 2 further sorts of atom in or beside the species.", "substrate": {"about": "Its own lines are of a hole in a supercell of 108 atoms of the bulk crystal, at the slab's calculated lattice. The scales' crystals have lattices of their own, so even a pure metal's line can differ a little from the one that sets its scale.", "binding_energy_eV": {"Ti 2p3/2": {"r²SCAN": 453.35, "RPBE": 453.39, "PBEsol": 453.36}, "Si 2p3/2": {"r²SCAN": 98.97, "RPBE": 99.08, "PBEsol": 99.16}}, "clean_face's_work_function_eV": {"r²SCAN": 3.76, "RPBE": 3.66, "PBEsol": 3.84}, "work_function_with_the_species_in_r²SCAN_eV": 4.52}, "lines": [{"line": "Mo 3d5/2", "atom": "Mo1", "which_is": "Mo in C6MoO5, bonded to 6 C", "atoms_like_it_with_itself": 1, "bond_lengths_ang": {"C": [2.01, 2.02, 2.04, 2.05, 2.06, 2.28]}, "height_over_the_clean_face's_outermost_heavy_atom_ang": 3.0, "binding_energy_eV": {"r²SCAN": 228.27, "RPBE": 228.24, "PBEsol": 228.18}, "shifts": [{"from": "free Mo(CO)6's Mo bonded to 6 C", "eV": {"r²SCAN": -2.82, "RPBE": -2.81, "PBEsol": -2.77}, "initial-state_part_in_r²SCAN_eV": -0.82, "final-state_part_in_r²SCAN_eV": -2.0}], "in_r²SCAN": {"bader_charge_without_and_with_the_hole_e": [1.36, 1.06], "species'_gain_of_bader_electrons_with_the_hole": 0.59, "correction_for_the_hole's_images_already_included_eV": -0.04}}, {"line": "O 1s", "atom": "O2", "which_is": "O, bonded to 2 Si and Ti of the surface", "atoms_like_it_with_itself": 1, "bond_lengths_ang": {"surface Si": [1.75, 1.76], "surface Ti": [2.17]}, "height_over_the_clean_face's_outermost_heavy_atom_ang": 0.8, "binding_energy_eV": {"r²SCAN": 531.48, "RPBE": 531.36, "PBEsol": 531.55}, "shifts": [{"from": "free Mo(CO)6's O bonded to C", "eV": {"r²SCAN": -4.55, "RPBE": -4.54, "PBEsol": -4.4}, "initial-state_part_in_r²SCAN_eV": -1.87, "final-state_part_in_r²SCAN_eV": -2.68}], "in_r²SCAN": {"bader_charge_without_and_with_the_hole_e": [-1.63, -1.02], "species'_gain_of_bader_electrons_with_the_hole": 0.43, "correction_for_the_hole's_images_already_included_eV": 0.0}}, {"line": "C 1s", "atom": "C3", "which_is": "C in C6MoO5, bonded to Mo, and to 2 Si and 2 Ti of the surface", "atoms_like_it_with_itself": 1, "bond_lengths_ang": {"Mo": [2.28], "surface Si": [1.82, 1.83], "surface Ti": [2.23, 2.51]}, "height_over_the_clean_face's_outermost_heavy_atom_ang": 0.8, "binding_energy_eV": {"r²SCAN": 282.76, "RPBE": 282.88, "PBEsol": 283.12}, "shifts": [{"from": "free Mo(CO)6's C bonded to O and Mo", "eV": {"r²SCAN": -6.88, "RPBE": -6.51, "PBEsol": -6.44}, "initial-state_part_in_r²SCAN_eV": -3.55, "final-state_part_in_r²SCAN_eV": -3.33}], "in_r²SCAN": {"bader_charge_without_and_with_the_hole_e": [-2.18, -2.07], "species'_gain_of_bader_electrons_with_the_hole": 0.74, "correction_for_the_hole's_images_already_included_eV": 0.0}}, {"line": "O 1s", "atom": "O4", "which_is": "O in C6MoO5, bonded to C, and to Ti of the surface", "atoms_like_it_with_itself": 1, "bond_lengths_ang": {"C": [1.18], "surface Ti": [2.26]}, "height_over_the_clean_face's_outermost_heavy_atom_ang": 2.3, "binding_energy_eV": {"r²SCAN": 533.16, "RPBE": 533.02, "PBEsol": 533.16}, "shifts": [{"from": "free Mo(CO)6's O bonded to C", "eV": {"r²SCAN": -2.86, "RPBE": -2.89, "PBEsol": -2.8}, "initial-state_part_in_r²SCAN_eV": -0.67, "final-state_part_in_r²SCAN_eV": -2.19}], "in_r²SCAN": {"bader_charge_without_and_with_the_hole_e": [-1.25, -0.79], "species'_gain_of_bader_electrons_with_the_hole": 0.67, "correction_for_the_hole's_images_already_included_eV": -0.01}}, {"line": "O 1s", "atom": "O5", "which_is": "O in C6MoO5, bonded to C", "atoms_like_it_with_itself": 4, "bond_lengths_ang": {"C": [1.15]}, "height_over_the_clean_face's_outermost_heavy_atom_ang": 3.2, "binding_energy_eV": {"r²SCAN": 532.55, "RPBE": 532.46, "PBEsol": 532.55}, "shifts": [{"from": "free Mo(CO)6's O bonded to C", "eV": {"r²SCAN": -3.47, "RPBE": -3.45, "PBEsol": -3.4}, "initial-state_part_in_r²SCAN_eV": -1.23, "final-state_part_in_r²SCAN_eV": -2.24}], "in_r²SCAN": {"bader_charge_without_and_with_the_hole_e": [-1.16, -0.75], "species'_gain_of_bader_electrons_with_the_hole": 0.7, "range_of_the_like_atoms'_initial-state_shifts_from_this_one_eV": [-0.09, 0.37], "correction_for_the_hole's_images_already_included_eV": -0.02}}, {"line": "C 1s", "atom": "C6", "which_is": "C in C6MoO5, bonded to O and Mo", "atoms_like_it_with_itself": 4, "bond_lengths_ang": {"O": [1.15], "Mo": [2.05]}, "height_over_the_clean_face's_outermost_heavy_atom_ang": 3.0, "binding_energy_eV": {"r²SCAN": 286.1, "RPBE": 285.91, "PBEsol": 286.13}, "shifts": [{"from": "free Mo(CO)6's C bonded to O and Mo", "eV": {"r²SCAN": -3.54, "RPBE": -3.49, "PBEsol": -3.43}, "initial-state_part_in_r²SCAN_eV": -1.0, "final-state_part_in_r²SCAN_eV": -2.54}], "in_r²SCAN": {"bader_charge_without_and_with_the_hole_e": [0.73, 0.11], "species'_gain_of_bader_electrons_with_the_hole": 0.84, "range_of_the_like_atoms'_initial-state_shifts_from_this_one_eV": [-0.18, 0.14], "correction_for_the_hole's_images_already_included_eV": -0.01}}, {"line": "C 1s", "atom": "C7", "which_is": "C in C6MoO5, bonded to O and Mo", "atoms_like_it_with_itself": 1, "bond_lengths_ang": {"O": [1.18], "Mo": [2.02]}, "height_over_the_clean_face's_outermost_heavy_atom_ang": 2.6, "binding_energy_eV": {"r²SCAN": 286.3, "RPBE": 286.11, "PBEsol": 286.32}, "shifts": [{"from": "free Mo(CO)6's C bonded to O and Mo", "eV": {"r²SCAN": -3.34, "RPBE": -3.29, "PBEsol": -3.24}, "initial-state_part_in_r²SCAN_eV": -0.28, "final-state_part_in_r²SCAN_eV": -3.06}], "in_r²SCAN": {"bader_charge_without_and_with_the_hole_e": [0.81, 0.14], "species'_gain_of_bader_electrons_with_the_hole": 0.94, "correction_for_the_hole's_images_already_included_eV": 0.0}}, {"line": "Ti 2p3/2", "atom": "Ti8", "which_is": "surface Ti bonded to 7 Si, and to O and C of the species", "atoms_like_it_with_itself": 1, "bond_lengths_ang": {"Si": "2.57 to 2.96", "species O": [2.26], "species C": [2.51]}, "height_over_the_clean_face's_outermost_heavy_atom_ang": 0.0, "binding_energy_eV": {"r²SCAN": 454.03, "RPBE": 454.02, "PBEsol": 454.0}, "shifts": [{"from": "the substrate's own line", "eV": {"r²SCAN": 0.67, "RPBE": 0.63, "PBEsol": 0.64}, "initial-state_part_in_r²SCAN_eV": 1.07, "final-state_part_in_r²SCAN_eV": -0.4}], "in_r²SCAN": {"bader_charge_without_and_with_the_hole_e": [1.33, 0.93], "correction_for_the_hole's_images_already_included_eV": 0.0}}, {"line": "Si 2p3/2", "atom": "Si9", "which_is": "surface Si bonded to Si and 2 Ti, and to O and C of the species", "atoms_like_it_with_itself": 1, "bond_lengths_ang": {"Si": [2.43], "Ti": [2.46, 2.69], "species O": [1.76], "species C": [1.82]}, "height_over_the_clean_face's_outermost_heavy_atom_ang": -0.2, "binding_energy_eV": {"r²SCAN": 100.1, "RPBE": 100.12, "PBEsol": 100.17}, "shifts": [{"from": "the substrate's own line", "eV": {"r²SCAN": 1.12, "RPBE": 1.04, "PBEsol": 1.01}, "initial-state_part_in_r²SCAN_eV": 0.8, "final-state_part_in_r²SCAN_eV": 0.32}], "in_r²SCAN": {"bader_charge_without_and_with_the_hole_e": [1.06, 0.4], "correction_for_the_hole's_images_already_included_eV": 0.0}}, {"line": "Ti 2p3/2", "atom": "Ti10", "which_is": "surface Ti bonded to 6 Si, and to O of the species", "atoms_like_it_with_itself": 1, "bond_lengths_ang": {"Si": [2.52, 2.54, 2.6, 2.73, 2.84, 2.97], "species O": [2.17]}, "height_over_the_clean_face's_outermost_heavy_atom_ang": -0.1, "binding_energy_eV": {"r²SCAN": 453.78, "RPBE": 453.8, "PBEsol": 453.78}, "shifts": [{"from": "the substrate's own line", "eV": {"r²SCAN": 0.42, "RPBE": 0.41, "PBEsol": 0.42}, "initial-state_part_in_r²SCAN_eV": 0.8, "final-state_part_in_r²SCAN_eV": -0.38}], "in_r²SCAN": {"bader_charge_without_and_with_the_hole_e": [1.28, 0.87], "correction_for_the_hole's_images_already_included_eV": 0.0}}, {"line": "Ti 2p3/2", "atom": "Ti11", "which_is": "surface Ti bonded to 6 Si, and to C of the species", "atoms_like_it_with_itself": 1, "bond_lengths_ang": {"Si": [2.57, 2.67, 2.77, 2.92, 2.94, 3.02], "species C": [2.23]}, "height_over_the_clean_face's_outermost_heavy_atom_ang": 0.1, "binding_energy_eV": {"r²SCAN": 454.06, "RPBE": 454.04, "PBEsol": 454.02}, "shifts": [{"from": "the substrate's own line", "eV": {"r²SCAN": 0.7, "RPBE": 0.65, "PBEsol": 0.66}, "initial-state_part_in_r²SCAN_eV": 1.12, "final-state_part_in_r²SCAN_eV": -0.42}], "in_r²SCAN": {"bader_charge_without_and_with_the_hole_e": [1.34, 0.94], "correction_for_the_hole's_images_already_included_eV": 0.0}}], "agreement_of_the_functionals": {"shifts_whose_sign_they_agree_on": 11, "shifts_whose_sign_they_disagree_on": 0, "their_mean_span": "0.11 eV, or 4% of the shifts' mean size"}, "clean_face's_top_atoms'_binding_energies_in_r²SCAN_eV": ["Si bonded to 2 Si and 4 Ti, 0.1 Å deep: 99.04", "Ti bonded to 8 Si, 0.1 Å deep: 453.74", "Ti bonded to 10 Si, 2.2 Å deep: 453.35", "Ti bonded to 10 Si, 2.1 Å deep: 453.68", "Si bonded to 2 Si and 5 Ti, 2.2 Å deep: 99.11"], "structure": {"about": "In Å, with z along the outward normal. The atoms with lines are numbered, and the rest of the species and the slab's nearest atoms follow.", "cell_ang": [[12.547, 0.0, 0.0], [-1.763, 12.492, 0.0], [0.0, 0.0, 23.0]], "atoms": ["Mo1 0.00 0.00 0.00", "O2 -3.04 -0.56 -2.14", "C3 -0.43 0.66 -2.14", "O4 -2.30 2.12 -0.69", "O5 2.36 -2.14 0.23", "C6 1.52 -1.37 0.03", "C7 -1.47 1.35 -0.35", "Ti8 -2.16 2.28 -2.94", "Si9 -1.59 -0.34 -3.12", "Ti10 -3.33 -2.49 -3.07", "Ti11 1.11 -0.77 -2.90", "C 1.40 1.48 0.26", "O 2.18 2.28 0.50", "C -0.06 -0.13 2.00", "O -0.12 -0.17 3.15", "C -1.33 -1.55 0.00", "O -2.08 -2.42 0.08", "Si -4.44 -0.09 -3.08", "Si 0.57 1.89 -3.05", "Si -1.91 0.97 -5.14", "Ti -1.02 -1.66 -5.12", "Si -2.78 -3.77 -5.18", "Si -3.73 -1.14 -5.18", "Si 0.76 0.46 -5.13", "Si -2.81 3.54 -5.13", "Si -2.43 -4.92 -3.05", "Si -3.10 4.75 -3.02", "Si 1.70 -2.19 -5.08", "Si -0.52 4.41 -3.01", "Si -4.98 -4.66 -3.07", "Si -0.42 -3.07 -3.06", "Si -6.10 -1.87 -3.00", "Si 3.90 -1.59 -3.05", "Si 3.03 1.46 -3.03", "Si -5.05 2.90 -3.06", "Si 2.14 -3.60 -2.93", "Ti -5.50 -3.24 -5.14", "Ti -0.11 3.06 -5.17", "Ti 3.49 -0.07 -5.09", "Ti -4.60 1.46 -5.10"]}, "run_times": ["the ground state of a slab in VASP, in PBEsol and then RPBE and then r²SCAN (109 atoms): 2,310 s on 16 vCPUs (AMD EPYC).", "a core hole of a slab in VASP, in PBEsol and then RPBE and then r²SCAN, 11 runs (109 atoms): 2,952 to 7,180 s each on 16 vCPUs (AMD EPYC, Intel Xeon)."]}